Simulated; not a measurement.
{"formula": "Zn2V2O7", "space_group": "C2/c", "property": "relaxed structure and formation energy", "method": {"name": "r²SCAN", "program": "dft", "known_error": "On oxides and halides in our tests, it missed measured formation enthalpies by 0.07 eV per atom and volumes by 1% on average. Its competing phases and elements may have used one too. Put on one zero, their energies agreed within 0.13 meV per atom in nine of ten, but about one magnetic run in fifty ended in another state."}, "notes": ["A learned potential took the relaxation's first steps, and DFT finished it. No distortion of lower symmetry was looked for, except any that an order of spins or orbitals brings, so the crystal may be unstable against one.", "The hull is built from a list of measured and predicted phases of these elements, in the same method. Most of those were relaxed by a learned potential and then loosely by DFT, which in a few left the potential's cell as it was.", "In our tests the cohesive energies of 22 transition metals missed by 0.4 eV per atom on average, and a compound carries its elements' errors in proportion.", "A label such as O1 counts that element's sites, in the structure's order.", "The formation energy is relative to hcp Zn, bcc V and O₂ molecules.", "In our tests on thirteen oxides of pentavalent V, the gap in r²SCAN was from 13% narrower than the measured one to 30% wider, and more often wider."], "values": {"formation_energy_eV_per_atom": -2.244, "energy_above_hull_meV_per_atom": 0, "cohesive_energy_eV_per_atom": 5.17, "band_gap_eV": 2.8, "gap_is_direct": false, "least_direct_gap_eV": 2.9, "density_g_per_cm3": 3.95, "volume_Å3_per_atom": 13.17, "magnetic_order": "none", "dimensions_of_bonding": 3, "is_polar": false, "nearest_neighbours_Å": {"V–O": 1.66, "Zn–O": 1.94}, "neighbours": {"Zn": "5 O at 1.94 to 2.09 Å [ZnO₅ trigonal bipyramid]", "V": "4 O at 1.66 to 1.77 Å [VO₄ tetrahedron]", "O1": "2 V at 1.77 Å (149° apart)", "O2": "1 V at 1.71 Å and 2 Zn at 2.01 and 2.08 Å", "O3": "1 V at 1.72 Å and 2 Zn at 1.98 and 2.09 Å", "O4": "1 V at 1.66 Å and 1 Zn at 1.94 Å (V–O–Zn 146°)"}, "shortest_distances_of_other_pairs_Å": {"Zn–Zn": 3.07, "Zn–V": 3.34, "V–V": 3.41}, "lowest_mixture_of_other_formulas": [{"formula": "Zn3V2O8", "space_group": "Cmce", "share_of_atoms": 0.591, "formation_energy_eV_per_atom": -2.151, "structure_is_from": "the Materials Project"}, {"formula": "ZnV2O6", "space_group": "C2/m", "share_of_atoms": 0.409, "formation_energy_eV_per_atom": -2.33, "structure_is_from": "the Materials Project"}], "energy_above_that_mixture_meV_per_atom": -20}, "measured": ["The measured bulk modulus is 58 ± 9 GPa (quoted by Turnbull et al., Inorganic Chemistry, 2022).", "Measured on V2Zn2O7 (C2/m): volume 12.71 Å³/atom (diffraction)."], "structure": {"cell": {"a": 7.47, "b": 8.262, "c": 10.1, "beta": 111.62}, "sites": [["Zn", "8f", 0.1773, 0.0744, 0.4791], ["V", "8f", 0.2436, 0.255, 0.7936], ["O", "4e", 0, 0.6879, 0.25], ["O", "8f", 0.1108, 0.096, 0.105], ["O", "8f", 0.2156, 0.2703, 0.3618], ["O", "8f", 0.2169, 0.4163, 0.1143]], "relaxed_in": "r²SCAN", "before_relaxation": {"source": "a calculated one from the Materials Project", "space_group": "C2/c", "cell": {"a": 7.481, "b": 8.281, "c": 10.125, "beta": 111.57}, "sites": [["Zn", "8f", 0.1776, 0.0743, 0.4791], ["V", "8f", 0.2439, 0.2554, 0.7936], ["O", "4e", 0, 0.6872, 0.25], ["O", "8f", 0.1105, 0.0945, 0.1055], ["O", "8f", 0.2149, 0.2703, 0.3622], ["O", "8f", 0.2158, 0.4163, 0.1133]]}}, "notes_on_the_results": {"notes": ["Through its 5 O, Zn shares edges with 2 Zn, and corners with 5 V. Through its 4 O, V shares corners with 5 Zn and 1 V (V–O–V 149°).", "Another structure of this formula, one built by analogy with a form of Mg₂V₂O₇, in space group P-1, lies 13 meV per atom above the crystal.", "The relaxed crystal is itself among the listed phases, one from the Materials Project, and the Materials Project or the COD lists a sample in its space group.", "No moments survive from a start with parallel spins.", "The band gap is indirect, from Γ to the zone-boundary point k = (0.5, 0.5, 0). The least direct gap lies at the zone-boundary point k = (0.5, 0.5, 0). Here k is in the reciprocal axes of the conventional cell."]}, "run_times": {"relaxation_and_ground_state": ["r²SCAN single point (22 atoms, 30 k-points, spin-polarised): 13 s on 4 vCPUs (AMD EPYC 9R45).", "r²SCAN single point (22 atoms, 144 k-points): 9 s on 16 vCPUs (AMD EPYC).", "r²SCAN relaxation (22 atoms, 30 k-points, 7 steps): 22 s on 4 vCPUs (Intel Xeon Platinum 8488C).", "r²SCAN single point with band energies, 2 runs (22 atoms, 30 k-points): 4 s (bands at 38 k-points) and 11 s (bands at 91 k-points) on 16 vCPUs (AMD EPYC).", "r²SCAN single point with band energies (22 atoms, 30 k-points, bands at 15 k-points): 11 s on 4 vCPUs (AMD EPYC).", "Together these used 9.5 vCPU-minutes."]}}